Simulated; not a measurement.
{"formula": "Sr7Ir4O15", "space_group": "P2_1", "property": "electric field gradients and quadrupole couplings", "method": {"name": "r²SCAN", "program": "dft", "known_error": "These runs use's own PAW data, which differ from the ground state's."}, "notes": ["The gradients are for atoms at rest. Vzz is the tensor's principal value of largest size. A coupling is the size of eQVzz/h, for the isotope's tabulated quadrupole moment Q (Stone, IAEA, INDC(NDS)-0833, 2021). A site's number counts its element's sites in the structure's order.", "Spin–orbit coupling is left out, which can move the gradients at and beside Ir. In our tests it moved some heavy elements' by next to nothing, and Bi's in Bi₂Se₃ by over half."], "caution": "Some of these results are doubtful; see the notes after them.", "structure": {"cell": {"a": 6.927, "b": 9.835, "c": 10.62, "beta": 91.98}, "sites": [["Sr", "2a", 0.0011, 0, 0.2476], ["Sr", "2a", 0.147, 0.649, 0.05], ["Sr", "2a", 0.1469, 0.8576, 0.5569], ["Sr", "2a", 0.3329, 0.9951, 0.9373], ["Sr", "2a", 0.3403, 0.5148, 0.4443], ["Sr", "2a", 0.4908, 0.816, 0.2811], ["Sr", "2a", 0.4935, 0.695, 0.7826], ["Ir", "2a", 0.0867, 0.3374, 0.1697], ["Ir", "2a", 0.089, 0.1662, 0.674], ["Ir", "2a", 0.2664, 0.181, 0.477], ["Ir", "2a", 0.2749, 0.3311, 0.9777], ["O", "2a", 0.0118, 0.8927, 0.0116], ["O", "2a", 0.0145, 0.6059, 0.5043], ["O", "2a", 0.0447, 0.0039, 0.7771], ["O", "2a", 0.1513, 0.7441, 0.7849], ["O", "2a", 0.1567, 0.7482, 0.2802], ["O", "2a", 0.1758, 0.343, 0.5911], ["O", "2a", 0.1984, 0.3113, 0.3404], ["O", "2a", 0.1923, 0.1627, 0.0909], ["O", "2a", 0.2321, 0.2114, 0.8336], ["O", "2a", 0.3462, 0.0286, 0.3678], ["O", "2a", 0.3417, 0.4402, 0.1381], ["O", "2a", 0.3465, 0.072, 0.6335], ["O", "2a", 0.347, 0.4849, 0.8697], ["O", "2a", 0.4539, 0.7649, 0.029], ["O", "2a", 0.4657, 0.7546, 0.5337]], "relaxed_in": "r²SCAN", "starting_structure": "a guess, made by putting other elements into another crystal's structure, and relaxing or resizing it with learned potentials"}, "values": {"sites": {"Sr1": {"Vzz_1e21_V_per_m2": 4.69, "asymmetry": 0.95, "isotope": "87Sr", "quadrupole_coupling_size_MHz": 34.6, "highest_NQR_line_MHz": 5.32}, "Sr2": {"Vzz_1e21_V_per_m2": 4.03, "asymmetry": 0.55, "isotope": "87Sr", "quadrupole_coupling_size_MHz": 29.7, "highest_NQR_line_MHz": 4.83}, "Sr3": {"Vzz_1e21_V_per_m2": 4.79, "asymmetry": 0.62, "isotope": "87Sr", "quadrupole_coupling_size_MHz": 35.3, "highest_NQR_line_MHz": 5.7}, "Sr4": {"Vzz_1e21_V_per_m2": -9.5, "asymmetry": 0.75, "isotope": "87Sr", "quadrupole_coupling_size_MHz": 70.0, "highest_NQR_line_MHz": 11.1}, "Sr5": {"Vzz_1e21_V_per_m2": 10.7, "asymmetry": 0.74, "isotope": "87Sr", "quadrupole_coupling_size_MHz": 78.9, "highest_NQR_line_MHz": 12.5}, "Sr6": {"Vzz_1e21_V_per_m2": -7.51, "asymmetry": 0.18, "isotope": "87Sr", "quadrupole_coupling_size_MHz": 55.4, "highest_NQR_line_MHz": 9.2}, "Sr7": {"Vzz_1e21_V_per_m2": -5.73, "asymmetry": 0.76, "isotope": "87Sr", "quadrupole_coupling_size_MHz": 42.3, "highest_NQR_line_MHz": 6.7}, "Ir1": {"Vzz_1e21_V_per_m2": 35.1, "asymmetry": 0.34, "Vzz_axis": "at 49° to its shortest bond (to O)", "isotope": "191Ir", "quadrupole_coupling_size_MHz": 693, "highest_NQR_line_MHz": 353}, "Ir2": {"Vzz_1e21_V_per_m2": 35.9, "asymmetry": 0.4, "Vzz_axis": "at 58° to its shortest bond (to O)", "isotope": "191Ir", "quadrupole_coupling_size_MHz": 709, "highest_NQR_line_MHz": 363}, "Ir3": {"Vzz_1e21_V_per_m2": 37.0, "asymmetry": 0.2, "Vzz_axis": "at 51° to its shortest bond (to O)", "isotope": "191Ir", "quadrupole_coupling_size_MHz": 731, "highest_NQR_line_MHz": 368}, "Ir4": {"Vzz_1e21_V_per_m2": 37.1, "asymmetry": 0.34, "Vzz_axis": "at 55° to its shortest bond (to O)", "isotope": "191Ir", "quadrupole_coupling_size_MHz": 733, "highest_NQR_line_MHz": 373}, "O1": {"Vzz_1e21_V_per_m2": -11.1, "asymmetry": 0.17, "isotope": "17O", "quadrupole_coupling_size_MHz": 6.87, "highest_NQR_line_MHz": 2.05}, "O2": {"Vzz_1e21_V_per_m2": -11.0, "asymmetry": 0.17, "isotope": "17O", "quadrupole_coupling_size_MHz": 6.79, "highest_NQR_line_MHz": 2.03}, "O3": {"Vzz_1e21_V_per_m2": 12.9, "asymmetry": 0.18, "isotope": "17O", "quadrupole_coupling_size_MHz": 7.98, "highest_NQR_line_MHz": 2.38}, "O4": {"Vzz_1e21_V_per_m2": 9.59, "asymmetry": 0.49, "isotope": "17O", "quadrupole_coupling_size_MHz": 5.94, "highest_NQR_line_MHz": 1.71}, "O5": {"Vzz_1e21_V_per_m2": 9.18, "asymmetry": 0.47, "isotope": "17O", "quadrupole_coupling_size_MHz": 5.68, "highest_NQR_line_MHz": 1.64}, "O6": {"Vzz_1e21_V_per_m2": -10.8, "asymmetry": 0.26, "isotope": "17O", "quadrupole_coupling_size_MHz": 6.71, "highest_NQR_line_MHz": 1.99}, "O7": {"Vzz_1e21_V_per_m2": 11.8, "asymmetry": 0.25, "isotope": "17O", "quadrupole_coupling_size_MHz": 7.31, "highest_NQR_line_MHz": 2.17}, "O8": {"Vzz_1e21_V_per_m2": -10.7, "asymmetry": 0.27, "isotope": "17O", "quadrupole_coupling_size_MHz": 6.6, "highest_NQR_line_MHz": 1.95}, "O9": {"Vzz_1e21_V_per_m2": 12.5, "asymmetry": 0.18, "isotope": "17O", "quadrupole_coupling_size_MHz": 7.76, "highest_NQR_line_MHz": 2.31}, "O10": {"Vzz_1e21_V_per_m2": 10.2, "asymmetry": 0.24, "isotope": "17O", "quadrupole_coupling_size_MHz": 6.34, "highest_NQR_line_MHz": 1.88}, "O11": {"Vzz_1e21_V_per_m2": -11.1, "asymmetry": 0.21, "isotope": "17O", "quadrupole_coupling_size_MHz": 6.87, "highest_NQR_line_MHz": 2.04}, "O12": {"Vzz_1e21_V_per_m2": -10.7, "asymmetry": 0.33, "isotope": "17O", "quadrupole_coupling_size_MHz": 6.62, "highest_NQR_line_MHz": 1.95}, "O13": {"Vzz_1e21_V_per_m2": 10.8, "asymmetry": 0.26, "isotope": "17O", "quadrupole_coupling_size_MHz": 6.67, "highest_NQR_line_MHz": 1.97}, "O14": {"Vzz_1e21_V_per_m2": 10.3, "asymmetry": 0.32, "isotope": "17O", "quadrupole_coupling_size_MHz": 6.35, "highest_NQR_line_MHz": 1.87}, "O15": {"Vzz_1e21_V_per_m2": 10.1, "asymmetry": 0.27, "isotope": "17O", "quadrupole_coupling_size_MHz": 6.26, "highest_NQR_line_MHz": 1.85}}}, "ground_state": {"method": "r²SCAN", "program": "dft", "energy_above_hull_meV_per_atom": 0, "magnetic_order": "none"}, "notes_on_the_results": {"notes": ["By Löwdin's projections in the DFT code, Ir2's d orbitals hold 7.05 electrons, and dxy + dx²−y² − (dxz + dyz)/2 − dz² is +0.49, with z along the axis of Vzz; Ir3's d orbitals hold 7.08 electrons, and dxy + dx²−y² − (dxz + dyz)/2 − dz² is +0.49, with z along the axis of Vzz; Ir4's d orbitals hold 7.07 electrons, and dxy + dx²−y² − (dxz + dyz)/2 − dz² is +0.52, with z along the axis of Vzz. These counts move charge from anions to cations, so they compare only between sites with like neighbours, and to about 0.03 electron. A positive imbalance makes Vzz more positive, but uneven p orbitals, which aren't counted, often outweigh it.", "The gradient at Ir1, Ir2, Ir3 and Ir4 is less sure than the known error says.", "Where the asymmetry is near 1, Vzz's sign and axis say little.", "The remaining notes are on the crystal's structure and ground state.", "The ground state's band edges weren't searched for again with spin–orbit coupling, so its gap with that may be too wide.", "In r²SCAN, a gap as narrow as this crystal's is often half the real one, or less."]}, "run_times": {"this_property": ["r²SCAN single point with electric field gradients (52 atoms, 54 k-points): 4.1 min on 4 vCPUs (Intel Xeon).", "r²SCAN single point (52 atoms, 54 k-points): 69 s on 16 vCPUs (AMD EPYC).", "Together these used 35 vCPU-minutes."]}}